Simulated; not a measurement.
{"formula": "Zr2Cu2Si3", "space_group": "Cmcm", "property": "optical response and colour of a metal", "method": {"name": "r²SCAN", "program": "dft", "known_error": "In our tests on 21 metals, its reflectance near 633 nm missed the measured one by 4 percentage points in the median, but by 19 to 28 in copper, TiN and AuAl₂, and in an earlier test by 38 in VN."}, "notes": ["The spectrum is that of independent particles, without local fields or spin–orbit coupling. The free electrons' damping isn't calculated, but taken as 0.1 eV. The transitions between bands are smeared by 0.1 eV, and their lifetimes, which would smooth peaks and dips, are left out.", "A reflectance is a flat surface's at normal incidence, and the colour is that of its mirror reflection in daylight. They and ε are means over polarisations. The film is free-standing and has that mean ε, and the sunlight is AM1.5G. The sphere is far smaller than the wavelength, and a value for a range is a mean over photon energy. The dip is the lowest clear local minimum from 390 to 750 nm, and its place is only rough.", "r²SCAN puts the filled d bands of Cu too high, so any transitions from them begin too low, in a true metal by some tenths of an eV.", "The lowest plasmon is taken as the first energy at which ε₁ rises through zero with an ε₂ under 2, or under 5 if that zero is sharp. The strongest peak of energy loss can lie far higher. Over 8 eV ε₁ often grazes zero, so the plasmon can be many eV wide, and another zero could have counted. Its energy hasn't been tested against measurement."], "structure": {"cell": {"a": 3.854, "b": 16.925, "c": 6.527}, "sites": [["Zr", "4c", 0, 0.0501, 0.25], ["Zr", "4c", 0, 0.8475, 0.25], ["Cu", "8f", 0, 0.3106, 0.5607], ["Si", "4c", 0, 0.2229, 0.25], ["Si", "8f", 0, 0.4375, 0.068]], "relaxed_in": "r²SCAN", "starting_structure": "a calculated one from the Alexandria database"}, "values": {"unscreened_plasma_energy_of_free_electrons_eV": 2.71, "least_unscreened_plasma_energy_over_polarisations_eV": 2.29, "polarisation_of_plasmon_and_onset": "along a", "lowest_plasmon_eV": 17.75, "interband_onset_eV": null, "reflectance_percent": {"450 nm": 50, "550 nm": 54, "633 nm": 52, "650 nm": 51}, "permittivity_at_633_nm": {"ε1": 8.6, "ε2": 23}, "dip_in_reflectance": {"wavelength_nm": 740, "reflectance_percent": 50}, "interband_ε2": {"0.5 eV": 70, "0.75 eV": 45, "1 eV": 32, "1.25 eV": 30, "1.5 eV": 22, "2 eV": 23, "3 eV": 18, "5 eV": 11}, "colour_CIELAB": {"L*": 78, "a*": -1, "b*": 3, "C*": 3}, "sunlight_absorbed_by_an_opaque_piece_percent": 45, "daylight_through_a_10_nm_film_percent": 19, "width_of_hyperbolic_range_eV": 0.0, "absorption_of_a_small_sphere_in_water_um2_per_um3": {"400 to 700 nm": 12, "700 to 1350 nm": 5.0}, "mean_interband_ε2_from_800_to_2500_nm": 37}, "ground_state": {"method": "r²SCAN", "program": "dft", "energy_above_hull_meV_per_atom": 46, "magnetic_order": "none"}, "notes_on_the_results": {"notes": ["The free electrons' plasma energy is 2.71 eV (2.9 along a, 2.3 along b and 2.9 along c). The plasmon is given for light polarised along a, where the crystal conducts best. That polarisation's ε₁ first rises through zero at 1.01 eV, but with an ε₂ of 29 that is too damped to count as a plasmon. The lowest zero that is sharp, or has little loss, is the plasmon at 17.75 eV.", "For light polarised along a, the ε₂ of the transitions between bands is already over 1 at 0.3 eV, the lowest energy that is looked at, so no onset is given. A clear window, in which it stays under 1 just above the plasmon, is looked for only where the plasmon lies under 5 eV.", "The absorption of a small sphere of it in water has no strong, clear peak between 0.5 and 5 eV, but rises to 46 μm² per μm³ by 5 eV. The sphere's plasmon needs ε₁ near −3.5 and a small ε₂.", "From 3.44 eV to 4.73 eV, ε₁ is negative for one polarisation and positive for another, and that is the widest of several such stretches. But to count as hyperbolic it has to be larger in size than ε₂ in both, and no such range is 0.05 eV wide. Within that stretch it comes nearest at 4.48 eV, where ε is −1.4 + 13i along a, −1.9 + 12i along b and 1.8 + 13i along c."]}, "run_times": {"this_property": ["r²SCAN single point with independent-particle optics (14 atoms, 320 k-points, 160-point k-mesh for the optics, 161 bands, k·p interpolation between the k-points): 2.1 min on 4 vCPUs (AMD EPYC)."]}}